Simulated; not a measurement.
{"formula": "SrCa3Ni", "space_group": "Pmn2_1", "property": "plasma frequency and Fermi velocity", "method": {"name": "r²SCAN+rVV10", "program": "The DFT code and BoltzTraP2 26.3.1", "known_error": "In our tests on 28 metals, its plasma frequencies missed the measured ones by 13% in the median and were mostly too high, most of all in the magnets Fe and FeSn, at 1.7 and 2.6 times the measured."}, "notes": ["BoltzTraP2 interpolated the bands from 686 irreducible k-points. The sums over the Fermi surface are at 300 K, without spin–orbit coupling. The plasma frequency is Drude's, unscreened. All electrons are taken to have one mean free path λ, which isn't calculated. Correlations that make electrons heavier are left out."], "caution": "The crystal's structure or ground state is in some doubt; see the notes after the results.", "values": {"plasma_frequency_eV": 2.11, "rms_fermi_velocity_1e5_m_per_s": 3.23, "resistivity_times_mean_free_path_1e-16_ohm_m2": 38.5, "lowest_plasma_frequency_eV": 1.86, "highest_plasma_frequency_eV": 2.27, "resistivity_times_mean_free_path_along_best_axis_1e-16_ohm_m2": 35.2, "resistivity_times_mean_free_path_along_worst_axis_1e-16_ohm_m2": 46.8}, "structure": {"cell": {"a": 7.962, "b": 6.959, "c": 6.614}, "sites": [["Sr", "2a", 0, 0.1638, 0], ["Ca", "2a", 0, 0.8215, 0.487], ["Ca", "4b", 0.249, 0.3454, 0.4923], ["Ni", "2a", 0, 0.5077, 0.2454]], "relaxed_in": "r²SCAN+rVV10", "starting_structure": "a calculated one from the Alexandria database"}, "ground_state": {"method": "r²SCAN+rVV10", "program": "dft", "energy_above_hull_meV_per_atom": 55, "magnetic_order": "none"}, "notes_on_the_results": {"notes": ["The plasma frequency is 2.27 eV along a, 2.19 along c and 1.86 along b, with a root mean square of 2.11. On their own k-mesh, these sums have 0.60 states per eV and atom at the Fermi level.", "The resistivity times λ is 35.2 × 10⁻¹⁶ Ω m² along c, 35.6 along a and 46.8 along b, with a harmonic mean of 38.5.", "The remaining notes are on the crystal's structure and ground state.", "Another structure of this formula, one from Alexandria in space group P-1, lies 12 meV per atom below the crystal."]}, "run_times": {"this_property": ["r²SCAN+rVV10 single point with band energies, 7 runs (10 atoms, 120 k-points): from 9 s (bands at 45 k-points) to 77 s (bands at 686 k-points) on 16 vCPUs, summing to 4.2 min.", "BoltzTraP2, band interpolation and Boltzmann transport, 4 runs (10 atoms, 7 bands): from 2 s (45 irreducible k-points) to 4 s (686 irreducible k-points) on 4 vCPUs (AMD EPYC), summing to 11 s.", "Together these used 67 vCPU-minutes."]}}